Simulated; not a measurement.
{"formula": "VSe2", "space_group": "P-3m1", "property": "the elastic constants, and the bulk, shear and Young's moduli", "method": {"name": "small strains, starting from the crystal as relaxed in revTPSS", "program": "VASP 6.6.1", "run_in": "revTPSS", "as_run": ["VASP strained the relaxed crystal, in revTPSS."], "by_quantity": ["bulk modulus: revTPSS, Hill's mean"], "in_general": "The cell is strained slightly along each independent direction, its atoms are relaxed, and the elastic constants are read from the stresses, in the ground state's own method and magnetic order. The moduli are Hill's means for a dense polycrystal at 0 K. They say how a perfect crystal gives at first, and nothing of when it yields or breaks. Our DFT code, VASP or ABINIT gives the forces and stresses, and our own scripts fit the constants to them. Outside our DFT code they also relax the atoms, and they correct VASP's stress for its cutoff.", "caveats": ["The ground state's runs didn't search the filling of the open d or f shell, so a state of lower energy, perhaps with a gap, may have been missed."]}, "notes": ["VASP strained the relaxed crystal, in revTPSS."], "caution": "Some of these results are doubtful; see the notes after them.", "values": {"bulk_modulus_in_GPa": 28, "shear_modulus_in_GPa": 23, "Young's_modulus_in_GPa": 54}, "structure": {"cell": {"a": 3.313, "c": 6.347}, "sites": [["V", "1a", 0, 0, 0], ["Se", "2d", "1/3", "2/3", 0.2481]], "relaxed_in": "revTPSS", "starting_structure": "a calculated one from the Materials Project"}, "notes_on_the_results": {"notes": ["Elastic constants in GPa (atoms relaxed under strains of about 2%, x along a and y in the plane of a and b): C₁₁ = 118, C₁₂ = 14.5, C₁₃ = 11.5, C₃₃ = 20.7, C₄₄ = 11.5, C₁₄ = −4.3.", "A polycrystal, by Hill's mean: bulk modulus 28.1 GPa, shear modulus 22.8 GPa, Young's modulus 53.9 GPa, Poisson's ratio 0.18. The crystal is so anisotropic that the mean is only a rough guide, since Reuss's and Voigt's bounds put the bulk modulus between 19.4 and 36.8 GPa and the shear modulus between 16.2 and 29.5 GPa."]}, "run_times": {"this_calculation": ["The learned potential PET-OMat, finite-difference Hessian to precondition DFT's relaxation, 5 runs (3 atoms): 10 to 12 s each on 4 vCPUs (AMD EPYC), summing to 57 s.", "VASP, revTPSS relaxation in a fixed cell for the elastic constants, 4 runs (3 atoms, 5,808 k-points, spin-polarised): from 15 min (2 steps) to 24 min (3 steps) on 32 vCPUs, summing to 77 min.", "VASP, revTPSS relaxation in a fixed cell for the elastic constants (3 atoms, 5,808 k-points, spin-polarised, 2 steps): 6.7 min on 16 vCPUs (AMD EPYC).", "Together these used 43 vCPU-hours."]}}